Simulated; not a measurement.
{"material": "amorphous SiO₂/largely crystalline HfO₂ with an oxide layer of 75% Dy and 25% Na", "family": "dipole layers between amorphous silica and largely crystalline hafnia", "design": {"dopant": "Na", "codopant": "Dy", "share": 75}, "added_cations_1e14_per_cm2": {"Dy": 5.44, "Na": 1.81}, "method": "Learned potentials made this structure. NEP89 quenched the two films, and PET-MAD relaxed them, and then, with every mass set to 25 u, melted the middle of the stack at 5000 K, held it at 3200 K for 4.5 ps, cooled it to 1400 K in 9 ps and then to 100 K, and relaxed it. r²SCAN in our DFT code at 500 eV (PAW, Γ point, dipole correction) then relaxed it for up to 12 steps, towards 0.12 eV/Å. Atoms tagged 0 stayed where the potentials put them, and those tagged 2 moved as one body. The undoped stacks' and crystalline oxides' values were calculated beforehand in our DFT code, with the same PAW files. A threshold shift is the vacuum step of a blank, which is the same stack with a layer of HfO₂, less this stack's. The learned potential is poor for open 4f shells, so it melted Y in place of Dy, and only the DFT relaxation tells the two apart. There Dy is trivalent, with its 4f electrons held in the core, so their levels are left out of the gap.", "check_against_measurements": "This method missed its check: for six elements, differences between mean shifts were 0.32 V off, where 0.25 was allowed and predicting no change gives 0.44. That supports a large change's direction, and not its size. The other quantities are unchecked. Measured with Dy alone, in other stacks: about −0.25 V from a 1 nm cap, of which an unknown share reached the interface (Van Elshocht et al., Journal of Vacuum Science and Technology B 27, 209, 2009). No measured shift was compared for Na.", "limits": "There is no silicon channel, gate metal or fixed charge, and the layer was put at the interface by hand. The potentials have no explicit long-range electrostatics. PET-MAD's energies favour large dipoles more than r²SCAN's do, so it probably exaggerates differences between layers. The slab's free faces can set its gap. The melt's height is fixed by an assumed volume for each oxide, which the added thickness mostly repeats.", "note": "This is one small glass. Its step scatters from glass to glass by 0.6 to 1.2 V, depending on the layer, so only the mean of many is a prediction. A state's shares are as our DFT code divides it among the atoms, and another division would give other shares.", "caution": "Some of these results are doubtful; see the notes after them.", "zero_of_the_shifts": "The blank only adds HfO₂ to HfO₂, which should shift nothing, yet its vacuum step lies 0.26 ± 0.05 V from that of the stack with no layer, for an unknown cause. So the zero of these shifts is unsure by about that much, and those from the blank were mostly more negative than the measured ones.", "threshold_shift_of_all_cells_V": {"mean": -0.84, "standard_error": 0.089, "cells": 127, "mean_from_the_stack_with_no_layer": -0.579}, "r2SCAN": {"vacuum_step_hafnia_less_silica_eV": -0.367, "slab_gap_eV": 4.43, "highest_filled_state_shares": {"O": 0.94, "Si": 0.01, "Hf": 0.02, "Na": 0.0, "Dy": 0.02}, "lowest_empty_state_shares": {"O": 0.4, "Si": 0.01, "Hf": 0.59, "Na": 0.0, "Dy": 0.0}, "threshold_shift_V": -0.909, "largest_force_left_eV_per_angstrom": 0.584, "dopants": {"Dy": {"effective_coordination_number": 5.13, "oxygen_bond_angstrom": 2.264, "share_of_its_oxygens_on_Si": 0.42, "share_of_its_oxygens_on_Hf": 0.58}, "Na": {"effective_coordination_number": 5.03, "oxygen_bond_angstrom": 2.462, "share_of_its_oxygens_on_Si": 1.0, "share_of_its_oxygens_on_Hf": 0.1}}, "Si_O_Si_bridges": 42, "oxygens_on_one_Si": 12, "O_O_bonds": 0}, "structure_from_the_learned_potentials": {"cell_angstrom": [10.5, 10.5, 29.0], "elements": "O O O O O O Si O Si Si Si O O O O O Si Si Si O O O O O O Si Si Si O O O Si O O O O Si O O O O Si O O O O Si Si O O Si Si O O Si O O O O O Si Si Si Si O O O Si O O O Si O O Hf O O Hf Hf Hf O O O Hf O O O O Hf O O O Hf O O Hf O O O O Hf O Hf O O Hf O O O O O O Hf Hf Hf O Hf Hf O O O Hf Hf O Hf O O O Hf O Hf O O O O O O O O Hf Hf O O Hf O O Na O O O O O Dy Dy Dy Dy Dy Dy O O Na O", "tags": "010001100100101110101101100111011110100001101111011100001100000110101010222211121121122122122121222111221222211122111111122211121211212121222211111111111111111111", "positions_angstrom": [[2.609, 7.785, 8.317], [9.593, 8.393, 11.377], [5.663, 5.964, 8.534], [4.306, 8.141, 6.369], [8.296, 1.01, 6.206], [8.355, 6.004, 12.122], [9.705, 2.483, 11.427], [8.242, 5.737, 7.529], [5.286, 4.387, 8.468], [0.392, 4.282, 13.409], [10.488, 8.053, 6.483], [6.395, 3.799, 7.459], [3.173, 2.94, 11.679], [2.153, 3.563, 5.749], [4.938, 4.056, 10.033], [1.144, 9.65, 9.639], [3.478, 4.221, 10.786], [8.825, 5.439, 6.043], [1.277, 8.075, 9.182], [3.838, 4.085, 7.806], [4.32, 1.174, 10.062], [3.368, 5.644, 11.62], [0.274, 1.742, 6.039], [8.191, 2.712, 11.759], [5.363, 9.454, 13.206], [6.728, 1.001, 6.536], [0.624, 3.317, 6.283], [5.355, 9.133, 14.829], [7.87, 7.046, 9.74], [10.119, 0.921, 10.87], [6.477, 1.127, 8.164], [5.501, 0.366, 9.343], [0.78, 5.397, 12.299], [6.42, 10.262, 10.562], [6.866, 4.743, 14.023], [6.797, 8.0, 7.553], [1.053, 3.357, 9.316], [1.538, 8.068, 5.965], [9.853, 0.628, 8.234], [2.889, 5.972, 6.294], [6.051, 10.086, 6.112], [1.909, 6.467, 11.843], [1.534, 1.787, 9.253], [4.785, 4.361, 5.389], [2.606, 0.356, 12.048], [2.209, 4.354, 9.781], [3.768, 1.393, 11.664], [0.466, 0.612, 9.491], [9.567, 6.902, 5.745], [10.227, 3.443, 10.217], [6.632, 9.773, 12.188], [8.338, 7.413, 11.306], [9.976, 4.324, 5.713], [4.895, 9.647, 8.434], [7.15, 6.618, 8.346], [6.222, 2.207, 5.552], [6.688, 9.719, 15.67], [1.382, 7.094, 10.429], [7.487, 4.775, 5.28], [0.604, 3.731, 7.838], [3.409, 4.463, 6.272], [5.507, 8.925, 7.115], [6.265, 3.812, 5.838], [8.171, 5.681, 13.704], [2.181, 7.676, 12.847], [0.049, 7.833, 8.135], [0.154, 2.818, 12.725], [2.859, 7.511, 6.734], [7.011, 8.196, 11.882], [9.984, 9.557, 6.134], [7.676, 0.212, 12.898], [9.77, 0.587, 6.627], [8.872, 3.56, 21.706], [1.879, 8.811, 21.713], [7.122, 10.225, 22.191], [3.622, 1.165, 23.72], [0.206, 4.617, 20.143], [2.082, 3.527, 16.259], [1.813, 3.371, 19.587], [5.374, 2.312, 23.294], [8.407, 7.054, 14.541], [3.444, 6.55, 16.401], [3.628, 8.856, 23.671], [1.999, 8.845, 19.529], [7.193, 7.461, 20.004], [1.875, 6.089, 21.903], [7.125, 6.416, 23.715], [6.094, 7.68, 17.754], [7.124, 4.975, 22.19], [1.875, 3.561, 21.709], [8.905, 4.799, 18.192], [5.377, 3.558, 21.707], [3.624, 10.224, 22.195], [2.142, 10.047, 17.892], [8.874, 8.809, 21.709], [7.527, 7.826, 16.16], [0.126, 6.416, 23.718], [5.373, 0.838, 21.906], [7.124, 1.166, 23.716], [5.541, 2.171, 18.218], [7.265, 6.036, 18.538], [8.626, 10.151, 17.712], [8.873, 2.313, 23.291], [3.626, 3.607, 23.665], [3.655, 10.102, 20.045], [1.876, 7.56, 23.295], [1.875, 0.839, 21.905], [0.124, 1.167, 23.718], [3.626, 6.414, 23.716], [0.087, 2.65, 16.32], [1.623, 7.443, 18.208], [3.493, 4.804, 20.038], [0.124, 10.226, 22.194], [3.625, 4.975, 22.189], [8.696, 8.896, 19.423], [8.376, 2.21, 18.119], [5.186, 3.628, 19.562], [3.227, 6.151, 18.308], [7.098, 4.441, 20.015], [1.9, 4.621, 17.935], [8.697, 7.538, 17.884], [5.375, 7.561, 23.291], [1.874, 2.312, 23.293], [0.124, 8.857, 23.669], [5.546, 8.717, 19.46], [0.847, 9.5, 14.814], [3.591, 2.29, 19.907], [8.874, 0.836, 21.903], [3.793, 0.899, 18.457], [5.373, 8.81, 21.706], [7.003, 0.872, 17.259], [7.139, 10.049, 20.035], [5.375, 6.087, 21.901], [0.195, 2.128, 19.495], [7.122, 8.858, 23.666], [7.271, 2.071, 15.667], [7.124, 3.609, 23.667], [5.246, 5.153, 18.19], [0.121, 3.608, 23.664], [0.124, 4.976, 22.191], [8.875, 7.561, 23.294], [8.875, 6.088, 21.904], [0.09, 9.622, 19.88], [9.087, 3.453, 19.606], [1.502, 4.305, 14.533], [3.796, 7.628, 19.58], [4.929, 7.212, 12.523], [9.435, 4.656, 14.148], [3.972, 9.561, 15.469], [3.96, 3.629, 15.839], [5.374, 10.197, 18.014], [5.089, 1.527, 12.571], [6.884, 2.211, 13.379], [0.098, 0.948, 17.659], [2.226, 8.533, 16.064], [8.669, 3.716, 16.276], [0.959, 9.528, 12.713], [5.216, 5.378, 15.724], [2.254, 2.067, 17.731], [7.262, 5.719, 16.492], [8.484, 9.698, 9.666], [5.708, 7.516, 14.931]]}, "structure_after_r2SCAN": {"cell_angstrom": [10.5, 10.5, 29.0], "elements": "O O O O O O Si O Si Si Si O O O O O Si Si Si O O O O O O Si Si Si O O O Si O O O O Si O O O O Si O O O O Si Si O O Si Si O O Si O O O O O Si Si Si Si O O O Si O O O Si O O Hf O O Hf Hf Hf O O O Hf O O O O Hf O O O Hf O O Hf O O O O Hf O Hf O O Hf O O O O O O Hf Hf Hf O Hf Hf O O O Hf Hf O Hf O O O Hf O Hf O O O O O O O O Hf Hf O O Hf O O Na O O O O O Dy Dy Dy Dy Dy Dy O O Na O", "tags": "010001100100101110101101100111011110100001101111011100001100000110101010222211121121122122122121222111221222211122111111122211121211212121222211111111111111111111", "positions_angstrom": [[2.609, 7.785, 8.317], [9.73, 8.307, 11.362], [5.663, 5.964, 8.534], [4.306, 8.141, 6.369], [8.296, 1.01, 6.206], [8.421, 5.848, 11.838], [9.666, 2.368, 11.353], [8.242, 5.737, 7.529], [5.286, 4.387, 8.468], [0.385, 4.171, 13.236], [10.488, 8.053, 6.483], [6.395, 3.799, 7.459], [3.219, 2.863, 11.695], [2.153, 3.563, 5.749], [4.93, 4.055, 10.04], [1.165, 9.635, 9.588], [3.464, 4.162, 10.806], [8.825, 5.439, 6.043], [1.288, 8.062, 9.189], [3.838, 4.085, 7.806], [4.267, 1.14, 9.998], [3.363, 5.584, 11.659], [0.274, 1.742, 6.039], [8.15, 2.604, 11.634], [5.276, 9.106, 12.889], [6.728, 1.001, 6.536], [0.624, 3.317, 6.283], [5.318, 8.663, 14.471], [7.98, 7.1, 9.639], [10.09, 0.813, 10.83], [6.477, 1.127, 8.164], [5.491, 0.36, 9.314], [0.753, 5.288, 12.122], [6.412, 10.182, 10.464], [6.774, 4.584, 13.462], [6.797, 8.0, 7.553], [1.034, 3.31, 9.304], [1.538, 8.068, 5.965], [9.853, 0.628, 8.234], [2.889, 5.972, 6.294], [6.051, 10.086, 6.112], [1.904, 6.402, 11.883], [1.542, 1.752, 9.247], [4.785, 4.361, 5.389], [2.423, 0.297, 11.928], [2.194, 4.287, 9.807], [3.666, 1.26, 11.586], [0.472, 0.577, 9.471], [9.567, 6.902, 5.745], [10.172, 3.338, 10.142], [6.583, 9.625, 12.052], [8.467, 7.341, 11.212], [9.976, 4.324, 5.713], [4.895, 9.647, 8.434], [7.15, 6.618, 8.346], [6.222, 2.207, 5.552], [6.641, 9.318, 15.229], [1.516, 7.171, 10.497], [7.487, 4.775, 5.28], [0.604, 3.731, 7.838], [3.409, 4.463, 6.272], [5.507, 8.925, 7.115], [6.265, 3.812, 5.838], [8.153, 5.454, 13.404], [1.974, 7.5, 13.064], [0.049, 7.833, 8.135], [0.213, 2.692, 12.57], [2.859, 7.511, 6.734], [7.146, 8.11, 11.755], [9.984, 9.557, 6.134], [7.591, 0.092, 12.768], [9.77, 0.587, 6.627], [8.979, 2.785, 21.143], [1.986, 8.036, 21.15], [7.23, 9.45, 21.628], [3.73, 0.39, 23.157], [0.329, 3.83, 19.577], [2.304, 2.902, 15.615], [1.932, 2.617, 19.005], [5.481, 1.537, 22.731], [8.472, 6.832, 14.198], [3.529, 6.003, 15.931], [3.735, 8.081, 23.108], [2.068, 8.125, 18.995], [7.272, 6.735, 19.468], [1.983, 5.314, 21.34], [7.232, 5.64, 23.152], [6.188, 6.993, 17.233], [7.231, 4.199, 21.627], [1.982, 2.786, 21.146], [9.046, 4.042, 17.714], [5.484, 2.783, 21.144], [3.731, 9.449, 21.632], [2.207, 9.312, 17.365], [8.981, 8.034, 21.146], [7.636, 7.51, 15.875], [0.233, 5.64, 23.155], [5.48, 0.062, 21.343], [7.232, 0.391, 23.153], [5.629, 1.502, 17.62], [7.413, 5.308, 17.99], [8.542, 9.254, 17.014], [8.98, 1.537, 22.728], [3.733, 2.832, 23.102], [3.738, 9.368, 19.486], [1.984, 6.785, 22.732], [1.982, 0.064, 21.342], [0.231, 0.392, 23.155], [3.733, 5.638, 23.153], [0.292, 2.048, 15.581], [1.669, 6.704, 17.7], [3.607, 4.077, 19.486], [0.232, 9.451, 21.631], [3.732, 4.199, 21.626], [8.796, 8.172, 18.923], [8.614, 1.398, 17.507], [5.286, 2.928, 18.986], [3.3, 5.466, 17.793], [7.202, 3.674, 19.441], [2.108, 3.85, 17.353], [8.85, 6.797, 17.447], [5.482, 6.786, 22.728], [1.982, 1.537, 22.73], [0.231, 8.082, 23.106], [5.63, 8.012, 18.951], [0.714, 9.404, 14.809], [3.68, 1.546, 19.27], [8.982, 0.061, 21.34], [3.869, 0.134, 17.851], [5.48, 8.034, 21.144], [7.066, 0.286, 16.7], [7.257, 9.335, 19.506], [5.482, 5.311, 21.338], [0.382, 1.374, 18.776], [7.229, 8.083, 23.103], [7.299, 1.701, 15.244], [7.232, 2.834, 23.104], [5.351, 4.474, 17.628], [0.229, 2.833, 23.102], [0.231, 4.201, 21.628], [8.982, 6.786, 22.731], [8.982, 5.313, 21.34], [0.176, 8.879, 19.378], [9.252, 2.629, 19.054], [1.419, 4.327, 14.426], [3.884, 6.918, 19.045], [5.456, 6.623, 12.213], [9.367, 4.407, 13.862], [3.91, 8.994, 15.14], [4.122, 3.142, 14.958], [5.514, 9.522, 17.559], [4.969, 1.161, 12.491], [6.727, 2.069, 13.16], [0.341, 0.214, 16.718], [2.191, 7.82, 15.506], [8.877, 3.118, 15.787], [0.832, 9.434, 12.652], [5.356, 4.956, 15.3], [2.462, 1.313, 16.928], [7.468, 5.104, 15.962], [8.485, 9.645, 9.631], [5.747, 7.086, 14.506]]}, "notes_on_the_results": {"known_limit": "Where our DFT code holds a lanthanide's 4f shell in the core, it uses pslibrary's PAW files with an added f projector. That projector was set by agreement with VASP, so a repeat in VASP isn't wholly independent. "}, "run_times": ["melt and quench of 2 cells with the learned potential PET-MAD, 64 runs (162 atoms): 2,286 to 7,151 s each on 4 vCPUs (AMD EPYC, Intel Xeon).", "r²SCAN relaxation in our DFT code, 127 runs (162 atoms): 120 to 1,140 s each on 16 vCPUs (AMD EPYC, Intel Xeon).", "HSE06 single point in our DFT code, 4 runs (162 atoms): 818 to 1,476 s each on 16 vCPUs (Intel Xeon)."]}